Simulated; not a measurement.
{"film": "amorphous Ga–Zn oxide (Ga:Zn = 2:1)", "defect": "an added water molecule", "series": "Water molecules in amorphous Ga–Zn oxide (Ga:Zn = 2:1), from site to site", "method": "Plane-wave PAW DFT in our DFT code, at the one k-point (¼, ¼, ¼) and at the film's own fixed lattice. r²SCAN found the structures, with the middle of a smooth cutoff at 330 eV in the searches and then at 540 eV. HSE06, DD-PBE0 and HISS are single points at those structures, at 510 eV. DD-PBE0 has 1/ε∞ = 0.313 of exact exchange, by the film's calculated ε∞, and HISS is a double range-separated hybrid. An even number of electrons was relaxed without spin, and then tested for a lower magnetic state in r²SCAN, but not in the hybrids. \"HSE06, relaxed\" is no single point, but has each structure converged again in HSE06. At each charge DFT relaxed starting structures about the site. Where a first round of those gave a form of the wanted sort, with an even number of electrons, a learned potential proposed more. The lowest form of that sort was taken, which needn't be the lowest in the cell. Where hops were searched, it then settled, step by step, into any lower minimum that it reaches with its charge kept, either over less than 0.2 eV or, if that minimum is no hop away, by a way no higher than its lowest hop. The film wasn't annealed about it. Only the neutral molecule was searched, whole or split into two hydroxyls. For those, each H in turn was also tried on every O within 6 Å of the chosen one, so they needn't be neighbours. The first starts lay within about 3.5 Å of the chosen O, and were followed wherever they relaxed to. No dispersion correction was added, which would lower a molecule's energy in the film. Its turning and rattling are treated as harmonic vibrations, which is crude in a wide void. A formation energy counts from the free molecule at rest. The edges are from a 2×2×2 mesh through Γ. Electrons that spread over more than a quarter of the atoms are the band's, and give no value. Atoms' charges and spins, lengths and harmonic wavenumbers are r²SCAN's, the last with all but the defect's own atoms held. A free energy adds the ideal gases, those atoms' modes and an O₂'s spin states, less the chosen O's three modes for each O of the film that those atoms include or replace, and no other change in the film's vibrations or edges. To see whether the glass itself had relaxed, each of r²SCAN's forms was undone and relaxed, which can miss a gain. A form one hop away wasn't, and may include one. It's the end of a hop that was recorded, and others may end lower. In, Ga and Zn count as bonded to O, F or N within 2.65, 2.35 and 2.5 Å, and to Cl within 0.35 more. Two anions are bonded within 2.1 Å, or 2.3 with Cl. A metal's count of O leaves out an added O₂. Its bond to O is broken or made if it passes that length by 0.15 Å on both sides. Coordinates are in Å from the middle of the defect's anions, or from the O that has most of a lone hole, as are a form's distances to the chosen site and to other forms. The film's change leaves out any atom that is added or taken out, with its bonds.", "film's_making": "The film is modelled by 8 cubic, periodic and stoichiometric cells of 168 atoms, with no surface and no hydrogen of their own. A learned potential cooled each from a melt, at 10 K/ps from 1,900 to 700 K, at no pressure. r²SCAN relaxed the cells to zero pressure, though a cube keeps a shear stress of about 1 GPa, and aged them: it put a vacancy (neutral, and +2) or a proton at each O, or a hydride beside each metal atom, relaxed, undid that and relaxed again, and kept any form that was over 0.04 eV lower with no O–O or metal–metal bond. A wider search can still find lower ones. A sputtered or ALD film isn't made so, and its structure may differ.", "known_errors": "At 30 sites of ten such defects in three compositions, r²SCAN's search was repeated with up to twice the starts and other random shakes. Of their 55 forms, 51 kept their energy within 0.05 eV. The other four differed by 0.3 to 0.5 eV (20 to 35% of r²SCAN's mean gap), two each way, so a search can miss a lower form. In cells four times as large, relaxed again in r²SCAN at the lower cutoff and with no new search, 55 formation energies moved by 0.13 eV, and 39 levels by 0.12 (root mean squares; both about 9% of that gap). Those of charged added O, of two holes and of two trapped electrons moved by up to 0.5. At the same structures, 16 r²SCAN levels differed in VASP by 0.04 eV, and 47 formation energies by 0.08 (root mean squares; 3 and 6% of that gap).", "lab_check": "No energy or level of this defect in an amorphous film was compared with a measurement, so those and their trends with composition are unchecked. In crystals, the enthalpies of making Zn(OH)₂, GaOOH and In(OH)₃ from their metals' oxides and water vapour were compared with measured ones, at 298 K and with r²SCAN's harmonic modes. HSE06's were 20% off (0.14 eV for each H₂O; a root mean square), within our bar of 0.2 eV, DD-PBE0's 19%, HISS's 18% and r²SCAN's 6%. HSE06's changes between metals were off by 97% of the measured changes (0.2 eV), which misses our bar of 50%, mostly as it binds GaOOH's water too weakly. The other hybrids' were about as far off, and r²SCAN's by 25%.", "cell": {"atoms": "Ga48 Zn24 O96", "side_Å": 12.8, "film's_density_g/cm³": 5.08}, "site": "cell 4, site 164, an O that was chosen beside its cell's widest void", "cell's_gap_eV": {"r²SCAN": 1.93, "HSE06": 3.16, "DD-PBE0": 4.5, "HISS": 4.12, "HSE06, relaxed": 3.23}, "charges": [{"charge": "0", "starting_structures": "174", "it_is": "a whole molecule", "its_anions": [{"atom": "O", "its_metals_(and_how_many_O_each_has)": "Zn at 2.05 Å (4 O)", "Bader_charge_e": -1.29}], "hydrogen": [{"nearest_O_Å": 1.001, "next_O_Å": 1.63, "between_those_O_Å": 2.62, "nearest_O's_metals": "Zn at 2.05 Å (4 O)", "other_H_Å": 1.614, "Bader_charge_e": 0.63}, {"nearest_O_Å": 1.003, "next_O_Å": 1.62, "between_those_O_Å": 2.59, "nearest_O's_metals": "Zn at 2.05 Å (4 O)", "other_H_Å": 1.614, "Bader_charge_e": 0.64}], "from_the_chosen_site_Å": 2.49, "film's_change": {"furthest_move": "Zn by 0.86 Å", "move_over_0.5_Å": "1 Zn and 1 O", "bonds_broken": "1 Zn–O"}, "atoms_within_3.5_Å_xyz": "O 0.00 0.00 0.00; H 0.98 -0.19 -0.02; H -0.11 1.00 0.02; Zn -1.09 -0.61 1.63; O -0.78 2.46 0.16; O 2.47 -0.87 0.05; Ga -1.31 -1.01 -2.07; O -1.74 0.75 -1.97; O 0.46 -0.34 2.75; O -1.89 -2.10 -0.73; Zn -2.47 1.58 -0.35; O 0.36 -1.60 -2.52; O -2.84 0.12 1.02; Zn 1.78 -2.15 -1.27; Zn 2.08 -1.31 1.89; O 2.37 1.06 -2.00; O -1.47 -2.55 1.87", "its_own_atoms'_wavenumbers_cm⁻¹": [3002, 2957, 1649, 956, 952, 848, 366, 303, 235], "formation_energy_eV": {"r²SCAN": -0.9, "HSE06": -0.62, "DD-PBE0": -0.69, "HISS": -0.79, "HSE06, relaxed": -0.63}, "to_add_for_a_free_energy_eV": {"against": "0.01 bar of H₂O", "100 °C": 0.86}, "lowest_form_of_the_other_sort": {"it_is": "two hydroxyls", "its_anions": [{"atom": "O", "its_metals_(and_how_many_O_each_has)": "Ga at 1.84 Å (5 O), Zn at 1.95 Å (4 O)", "Bader_charge_e": -1.31}, {"atom": "O", "its_metals_(and_how_many_O_each_has)": "Ga at 1.87 Å (4 O), Zn at 2.00 Å (4 O)", "Bader_charge_e": -1.28}], "hydrogen": [{"nearest_O_Å": 0.967, "next_O_Å": 1.95, "between_those_O_Å": 2.56, "nearest_O's_metals": "Ga at 1.87 Å (4 O), Zn at 2.00 Å (4 O)", "other_H_Å": 6.54, "Bader_charge_e": 0.59}, {"nearest_O_Å": 1.006, "next_O_Å": 1.58, "between_those_O_Å": 2.59, "nearest_O's_metals": "Ga at 1.84 Å (5 O), Zn at 1.95 Å (4 O)", "other_H_Å": 6.54, "Bader_charge_e": 0.63}], "from_the_chosen_site_Å": 4.56, "film's_change": {"furthest_move": "O by 0.85 Å", "move_over_0.5_Å": "2 O, 2 Zn and 1 Ga", "bonds_broken": "1 Ga–O and 1 Zn–O", "bonds_made": "1 Zn–O"}, "atoms_within_3.5_Å_xyz": "O 0.00 -0.08 -0.23; Ga 0.37 1.27 0.94; Ga 0.98 -1.68 -0.45; Ga -0.72 0.47 -1.84; O 1.89 0.59 1.61; O -1.09 1.23 2.04; Zn -1.95 -0.54 1.82; O 0.40 -1.46 -2.27; O -1.86 1.83 -1.24; O -2.95 -0.41 0.13; O 0.57 2.96 0.14; O 0.71 -2.98 0.72; O 0.48 1.53 -2.75; O -0.48 -1.53 2.75", "its_own_atoms'_wavenumbers_cm⁻¹": [3692, 2883, 1294, 972, 907, 624, 611, 510, 390, 288, 231, 168], "formation_energy_eV": {"r²SCAN": -0.68, "HSE06": -0.4, "DD-PBE0": -0.47, "HISS": -0.54, "HSE06, relaxed": -0.41}, "to_add_for_a_free_energy_eV": {"against": "0.01 bar of H₂O", "100 °C": 0.83}}}], "two_hydroxyls_over_the_whole_molecule_eV": {"r²SCAN": 0.21, "HSE06": 0.22, "DD-PBE0": 0.22, "HISS": 0.25, "HSE06, relaxed": 0.22}, "note_on_the_runs": "A run of rough relaxations has up to four, with the time of all and the steps of the longest.", "run_times": ["rough r²SCAN relaxations of a search, in our DFT code, 46 runs (168 to 171 atoms): 289 to 3,226 s each on 4 vCPUs (AMD EPYC, Intel Xeon).", "relaxations with a learned potential, and not DFT (171 atoms): 7 s on one shared H100.", "r²SCAN relaxation and single point, in our DFT code, 2 runs (171 atoms): 230 to 237 s each on 8 vCPUs (AMD EPYC).", "single points in HSE06, DD-PBE0, HISS, with the search for lower states, in our DFT code, 2 runs (171 atoms): 38 to 60 s each on one H100.", "HSE06 relaxation and single point, in our DFT code, 2 runs (171 atoms): 22 s each on one H100.", "r²SCAN force constants by finite differences, in our DFT code, 3 runs (168 to 171 atoms): 221 to 747 s each on 8 vCPUs (AMD EPYC).", "the molecule H₂O in each method, with its modes, in our DFT code (3 atoms): 268 s on 8 vCPUs (AMD EPYC).", "rough r²SCAN relaxations of a search, in our DFT code (168 atoms): 7 s on one H200.", "r²SCAN relaxation and single point, in our DFT code (168 atoms): 10 s on one H200.", "single points in HSE06, DD-PBE0, HISS, with the search for lower states, in our DFT code (168 atoms): 38 s on one H200.", "HSE06 relaxation and single point, in our DFT code (168 atoms): 18 s on one H200.", "single points in r²SCAN, HSE06, DD-PBE0, HISS, with the search for lower states, in our DFT code (168 atoms): 110 s on one H200.", "single points in HSE06, with the search for lower states, in our DFT code (168 atoms): 33 s on one H200."]}